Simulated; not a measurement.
{"formula": "BaAmCl6", "space_group": "R-3", "property": "refractive index and optical absorption", "method": {"name": "r²SCAN+rVV10 by independent particles, moved to HSE06's gap, without excitons, local fields, phonons or spin–orbit coupling", "program": "dft", "known_error": "In our test on PbTe, whose gap spin–orbit coupling nearly closes, this method falsely made it a solar cell of 28% efficiency."}, "notes": ["Spin–orbit coupling, which is left out, splits a partly filled f shell, and may change the gap and this spectrum markedly.", "The onsets share the error of HSE06's gap. We have no test on such magnets, and in our tests on four magnetic dioxides of actinides HSE06 missed the measured gap by 0.3 eV on average.", "Coordinates of k are in the reciprocal axes of the conventional cell.", "The remaining notes are on the crystal's structure and ground state.", "Nearly all the compounds of Am from which the hull is built are copies of like elements' compounds, so a missing competing phase is likelier than usual.", "A partly filled 5f shell has several states in r²SCAN, and a calculation can end in one that is up to 0.1 eV per atom above the lowest, with another gap and another ranking of the magnetic orders. In our tests against measurement, r²SCAN bound trivalent americium too weakly, by about 0.8 eV for each Am atom, and tetravalent by 0.4. So it can make americium divalent where it really isn't.", "r²SCAN puts the filled 5f levels of americium too high and the empty ones too low, so the real gap may be much wider than r²SCAN's, as it was by 1.5 to 2 eV in our tests of three dioxides.", "The ground state's two gaps alone don't show whether spin–orbit coupling has inverted the bands.", "With spin–orbit coupling a gap in r²SCAN+rVV10 is usually too narrow, unless the bands are inverted, so it needn't be nearer the real one than the gap without.", "r²SCAN+rVV10 can choose the wrong magnetic order, or give one to a crystal that really has none."], "caution": "Some of these results are doubtful; see the notes after them.", "values": {"refractive_index_at_long_wavelengths": 1.88, "electronic_permittivity": 3.52, "refractive_index_at_589_nm": 2.06, "refractive_index_at_589_nm_by_polarisation": {"across c": 2.04, "along c": 2.1}, "birefringence_at_long_wavelengths": 0.029, "birefringence_at_589_nm": 0.062, "abbe_number": null, "onset_of_direct_absorption_at_1_per_μm_eV": 2.18, "onset_above_band_gap_eV": 0.34, "onset_of_direct_absorption_at_10_per_μm_eV": 2.56, "direct_absorption_at_589_nm_per_μm": 0.37, "efficiency_of_an_ideal_solar_cell_0.5_μm_thick_by_direct_absorption_percent": 18.9}, "structure": {"cell": {"a": 6.602, "c": 20.055}, "sites": [["Ba", "3a", 0, 0, 0], ["Am", "3b", 0, 0, 0.5], ["Cl", "18f", 0.0513, 0.3331, 0.4203]], "relaxed_in": "r²SCAN+rVV10", "starting_structure": "a guess, made by putting other elements into another crystal's structure, with its cell estimated from like compounds, by learned potentials and a fit to DFT's volumes"}, "ground_state": {"method": "r²SCAN+rVV10", "program": "dft", "energy_above_hull_meV_per_atom": 110, "magnetic_order": "ferromagnetic", "kind_of_order_is_decided_in_this_method": false}, "notes_on_the_results": {"notes": ["Spin–orbit coupling takes much of r²SCAN+rVV10's gap, so this spectrum, which lacks it, may be far from the real one.", "Every transition is moved up by 1.20 eV, which makes the least direct gap 1.86 eV, as in HSE06. The band gap in HSE06 is 1.84 eV, and without phonons nothing is absorbed between the two.", "The transition across r²SCAN+rVV10's least direct gap, at a point near k = (0.39, 0.04, 0.1), is forbidden or nearly so: its Kane energy 2|p|²/m is under 0.01 eV. No transition at that point up to 3.0 eV higher has a mean Kane energy of 1 eV.", "Direct absorption that is under 1 per μm, but can still matter in a thick piece, begins at the least direct gap of 1.86 eV.", "The polarisations' onsets lie close together: their spread, from where one reaches 1 per μm to where all do, is 0.01 eV.", "Up to 9 eV, the mean ε₂, smoothed by 0.1 eV, has 6 peaks, of which the lowest in energy and the most prominent are 2.3 at 2.7 eV, 2.6 at 4.8 eV, 2.8 at 7.1 eV and 3.0 at 8.6 eV.", "Light of 589 nm lies above the direct gap, so the index there is the real part of a complex one, which we haven't tested and which can change fast with the wavelength. The mean index rises by 0.4902 from 656 to 486 nm, for an Abbe number of 2.2, which doesn't count, since the crystal absorbs at or near those wavelengths.", "Sunlight (AM1.5G) offers 18.6 mA/cm² above the band gap of 1.84 eV, of which a film 500 nm thick on a mirror, with no reflection at its front, absorbs 13.4. With only the radiative loss of a perfect absorber with that gap, a film's efficiency would be 18.9%. That is as uncertain as the absorption near the edge.", "The shift exceeds the gap that it corrects, so the strength of the absorption near the edge is uncertain. Where that absorption is strong, the index is uncertain too, even at long wavelengths. In a magnet one shift for all transitions is crude, and those within an ion's own shell, which colour many such crystals, are missing. With Am, spin–orbit coupling could lower the edge by anything from almost nothing to about 1.2 eV, and no value from this spectrum is corrected for that. If p, d or f levels of Am form a band edge, spin–orbit coupling mixes them, which can brighten a weak or forbidden transition, though not one that parity forbids. r²SCAN+rVV10 misplaces the f levels of Am, so the transitions from or to them are unreliable.", "The remaining notes are on the crystal's structure and ground state.", "One compound that might be among its lowest competing phases, Ba₄Am₃Cl₁₆ (structure by analogy, space group R-3, with 46 atoms in its primitive cell), went uncalculated, so the energy above the hull may be too low.", "The ground state's moments on americium are the spins alone, without the orbital moments that spin–orbit coupling brings. The real moments on americium, and their order, may be quite different, or they may vanish.", "The magnetic order is undecided, since the lowest states are too close to rank with confidence.", "The gap depends on the order: in r²SCAN+rVV10 and on the same k-points, another state, with opposed spins and no net moment, has a gap that is 0.06 eV wider."]}, "run_times": {"this_property": ["HSE06 single point with band energies, 2 runs (8 atoms, 25 k-points, bands at 5 k-points, spin-polarised): 63 s to 3.0 min each on 16 vCPUs (AMD EPYC).", "PBEsol+U single point, 2 runs (8 atoms, 16 k-points, spin-polarised): 4 to 6 s each on 4 vCPUs (AMD EPYC).", "PBEsol+U search for the lowest filling of the orbitals (8 atoms, 16 k-points, spin-polarised, light settings): 67 s on 4 vCPUs (AMD EPYC).", "r²SCAN+rVV10 single point with independent-particle optics, 2 runs (8 atoms, 200 k-points, spin-polarised): 19 s (1 k-point for the optics, 31 empty bands) and 87 s (62 empty bands, k·p interpolation between the k-points) on 16 vCPUs (AMD EPYC).", "Together these used 98 vCPU-minutes."]}}